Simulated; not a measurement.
{"formula": "YPO4·2H2O", "space_group": "C2/c", "property": "Seebeck coefficient against doping and temperature", "of": {"carriers": "electrons"}, "method": {"name": "Boltzmann equation at a constant relaxation time, on HSE06's bands with spin–orbit coupling, as our own script fitted them to its levels and r²SCAN's", "program": "The DFT code and BoltzTraP2 26.3.1", "known_error": "In our only tests with gaps over 1 eV in r²SCAN, on three oxides and TiCoSb, whose gaps reach 2.2 eV, it fell short of all 14 measured coefficients, typically by a third."}, "notes": ["BoltzTraP2 interpolated the bands from 129 k-points that symmetry leaves distinct, and misses further points near the edges by about 3 meV.", "Each mass is that of one parabolic band with as many electrons and the same conductivity or Seebeck coefficient.", "The values without an axis are for grains of all orientations side by side. In so low a symmetry the axes are the conductivity's principal ones, which are found anew at each doping and temperature.", "While one sign of carrier conducts, the coefficient depends on how the relaxation time changes with energy, and not on its length. The second set of values has scattering in proportion to the density of states, which in doped crystals missed measurements by more, nearly always falling short, and sometimes had the wrong sign.", "The highest power factor is sought among the dopings of 10¹⁷ to 10²¹ per cm³ that give the coefficient the carriers' own sign, and leave the Fermi level within 0.5 eV of the gap.", "Doping only moves the Fermi level in the static crystal's bands, which is crude at 10²¹ per cm³. Phonon drag and polarons are left out, and whether the crystal can be so doped or so heated isn't calculated.", "The remaining notes are on the crystal's structure and ground state.", "The gap in r²SCAN+rVV10 is typically 20 to 30% too narrow, by our tests."], "structure": {"cell": {"a": 6.136, "b": 14.89, "c": 5.551, "beta": 116.04}, "sites": [["Y", "4e", 0, 0.1697, 0.25], ["H", "8f", 0.2478, 0.0847, 0.7638], ["H", "8f", 0.2484, 0.0013, 0.5868], ["P", "4e", 0, 0.6696, 0.25], ["O", "8f", 0.0871, 0.2719, 0.5806], ["O", "8f", 0.2213, 0.0666, 0.5821], ["O", "8f", 0.2243, 0.3873, 0.922]], "relaxed_in": "r²SCAN+rVV10", "starting_structure": "a calculated one from the Materials Project"}, "values": {"net_doping_per_cm3": [1e+18, 1e+19, 1e+20, 1e+21], "seebeck_coefficient_microvolt_per_K": {"300 K": [-412, -221, -73, -17], "600 K": [-504, -308, -131, -40], "900 K": [-573, -376, -192, -72]}, "seebeck_coefficient_with_scattering_by_density_of_states_microvolt_per_K": {"300 K": [-360, -174, -43, 90], "600 K": [-450, -255, -82, 59], "900 K": [-513, -317, -132, 18]}, "seebeck_coefficient_by_axis_microvolt_per_K": {"best conducting": {"300 K": [-413, -222, -76, -34], "600 K": [-508, -312, -138, -60], "900 K": [-582, -386, -204, -92]}, "second": {"300 K": [-413, -222, -74, -9], "600 K": [-505, -309, -132, -31], "900 K": [-573, -376, -192, -63]}, "third": {"300 K": [-411, -220, -69, 13], "600 K": [-497, -300, -120, -11], "900 K": [-559, -362, -176, -48]}}, "conductivity_over_relaxation_time_1e18_per_ohm_m_s": {"300 K": [0.051, 0.5, 4.7, 16], "600 K": [0.046, 0.46, 4.1, 14], "900 K": [0.033, 0.32, 2.8, 12]}, "conductivity_over_relaxation_time_by_axis_1e18_per_ohm_m_s": {"best conducting": {"300 K": [0.055, 0.54, 5.1, 22], "600 K": [0.05, 0.5, 4.6, 19], "900 K": [0.037, 0.36, 3.2, 15]}, "second": {"300 K": [0.051, 0.5, 4.7, 16], "600 K": [0.046, 0.46, 4.2, 14], "900 K": [0.033, 0.33, 2.8, 12]}, "third": {"300 K": [0.048, 0.47, 4.2, 8.7], "600 K": [0.042, 0.41, 3.6, 9.3], "900 K": [0.028, 0.28, 2.3, 8.0]}}, "fermi_level_above_the_conduction_band_bottom_eV": {"300 K": [-0.06, 0.01, 0.14, 0.4], "600 K": [-0.18, -0.05, 0.11, 0.34], "900 K": [-0.33, -0.15, 0.04, 0.28]}, "conductivity_mass_in_electron_masses": {"300 K": [0.55, 0.56, 0.6, 1.8], "600 K": [0.61, 0.62, 0.69, 2.0], "900 K": [0.86, 0.87, 1.0, 2.4]}, "seebeck_mass_in_electron_masses": {"300 K": [0.53, 0.53, 0.54, 0.56], "600 K": [0.54, 0.54, 0.54, 0.67], "900 K": [0.62, 0.62, 0.65, 0.83]}, "highest_power_factor_over_relaxation_time_1e10_W_per_m_K2_s": {"300 K": 3.0, "600 K": 7.2, "900 K": 11}, "doping_at_that_power_factor_per_cm3": {"300 K": 4e+19, "600 K": 7e+19, "900 K": 1e+20}, "seebeck_coefficient_at_that_power_factor_microvolt_per_K": {"300 K": -130, "600 K": -154, "900 K": -169}, "gap_of_these_bands_eV": 7.8}, "ground_state": {"method": "r²SCAN+rVV10", "program": "dft", "energy_above_hull_meV_per_atom": 10, "magnetic_order": "none"}, "notes_on_the_results": {"notes": ["The bands are r²SCAN's, corrected by a fit to HSE06's own levels at 40 k-points. Near the edges the fit misses a point that is left out of it by about 4 meV, on average.", "The bands have a gap of 7.80 eV, against a gap of 6.62 eV in r²SCAN with spin–orbit coupling.", "Within 0.3 eV of their bottom, the conduction bands have minima at Γ (one valley)."]}, "run_times": {"this_property": ["r²SCAN single point (24 atoms, 48 k-points): 7 s on 4 vCPUs (AMD EPYC).", "r²SCAN single point (24 atoms, 192 k-points): 10 s on 16 vCPUs (AMD EPYC).", "r²SCAN single point with band energies (24 atoms, 48 k-points, bands at 98 k-points): 9 s on 16 vCPUs (AMD EPYC).", "r²SCAN single point with band energies (24 atoms, 48 k-points, bands at 15 k-points): 7 s on 4 vCPUs (AMD EPYC).", "r²SCAN+SOC single point with band energies, 5 runs (24 atoms, 48 k-points): from 11 s (bands at 5 k-points) to 30 s (bands at 80 k-points) on 16 vCPUs, summing to 90 s.", "Gaussian-process model of a hybrid's correction to the bands, 3 runs: 1 to 2 s each on 4 vCPUs (AMD EPYC), summing to 4 s.", "HSE06+SOC single point with band energies, 2 runs (24 atoms, 3×3×3 k-mesh, light settings): 76 s (bands at 12 k-points) and 98 s (bands at 18 k-points) on 16 vCPUs (AMD EPYC).", "BoltzTraP2, band interpolation and Boltzmann transport (24 atoms, 14 bands, 129 irreducible k-points): 8 s on 4 vCPUs (AMD EPYC).", "BoltzTraP2, band interpolation and search for valleys (24 atoms, 14 bands, 129 irreducible k-points): 4 s on 4 vCPUs (AMD EPYC).", "Together these used 77 vCPU-minutes."]}}